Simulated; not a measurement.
{"formula": "Pt2GeBi3", "space_group": "Pm", "property": "relaxed structure and formation energy", "method": {"name": "r²SCAN+rVV10", "program": "dft", "known_error": "On compounds with a large volume per atom in our tests, it missed measured formation enthalpies by 0.06 eV per atom and volumes by 1.7% on average. Its competing phases and elements may have used any of our builds. Put on one zero, their energies agreed within 0.13 meV per atom in nine of ten, but about one magnetic run in fifty ended in another state."}, "notes": ["A learned potential took the relaxation's first steps, and DFT finished it. No distortion of lower symmetry was looked for, except any that an order of spins or orbitals brings, so the crystal may be unstable against one.", "The values with spin–orbit coupling rest on a further run, with no atom moved. All the others leave it out. In our tests on four compounds of Pb, formation energies lay 0.12 eV per atom below measured enthalpies on average without the coupling, and 0.03 below with it.", "The hull is built from a list of measured and predicted phases of these elements, in the same method. Most of those were relaxed by a learned potential and then loosely by DFT, which in a few left the potential's cell as it was.", "In our tests the cohesive energies of 22 transition metals missed by 0.4 eV per atom on average, and a compound carries its elements' errors in proportion.", "Without spin–orbit coupling, which lowers free atoms of Tl, Pb, Bi and Po, the cohesive energy is too high.", "The states at the Fermi level are averaged over about 0.1 eV.", "A label such as Pt1 counts that element's sites, in the structure's order.", "The formation energy is relative to fcc Pt, diamond Ge and rhombohedral Bi.", "Our list of phases has no other structure of this formula, so none was compared."], "structure": {"cell": {"a": 5.473, "b": 3.971, "c": 6.701, "beta": 92.24}, "sites": [["Pt", "1a", 0, 0, 0], ["Pt", "1b", 0.4569, 0.5, 0.4693], ["Ge", "1a", 0.2035, 0, 0.3419], ["Bi", "1a", 0.794, 0, 0.6033], ["Bi", "1b", 0.2763, 0.5, 0.8394], ["Bi", "1b", 0.704, 0.5, 0.1268]], "relaxed_in": "r²SCAN+rVV10", "before_relaxation": {"source": "a calculated one, made by putting other elements into a structure from the Materials Project or the Crystallography Open Database and relaxing it with the learned potential PET-OMat", "space_group": "Pm", "cell": {"a": 5.582, "b": 4.018, "c": 6.79, "beta": 93}, "sites": [["Pt", "1a", 0, 0, 0], ["Pt", "1b", 0.4526, 0.5, 0.464], ["Ge", "1a", 0.2052, 0, 0.34], ["Bi", "1a", 0.791, 0, 0.5996], ["Bi", "1b", 0.2689, 0.5, 0.8331], ["Bi", "1b", 0.7038, 0.5, 0.124]]}}, "values": {"formation_energy_eV_per_atom": -0.253, "energy_above_hull_meV_per_atom": 50, "cohesive_energy_eV_per_atom": 4.24, "band_gap_eV": 0.0, "states_at_fermi_level_per_eV_per_atom": 0.29, "unenhanced_sommerfeld_coefficient_mJ_per_K2_per_mol_of_atoms": 0.67, "density_g_per_cm3": 12.44, "volume_Å3_per_atom": 24.25, "magnetic_order": "none", "formation_energy_with_spin_orbit_eV_per_atom": -0.199, "band_gap_with_spin_orbit_eV": 0.0, "states_at_fermi_level_with_spin_orbit_per_eV_per_atom": 0.28, "dimensions_of_bonding": 3, "is_polar": true, "nearest_neighbours_Å": {"Pt–Ge": 2.51, "Pt–Bi": 2.71}, "neighbours": {"Pt1": "1 Ge at 2.51 Å and 5 Bi (2 at 2.72, 2 at 2.74 and 1 at 2.85 Å)", "Pt2": "2 Ge at 2.55 Å and 4 Bi (2 at 2.71 and 2 at 2.83 Å)", "Ge": "3 Pt (1 at 2.51 and 2 at 2.55 Å) and 1 Bi at 2.90 Å", "Bi1": "3 Pt (2 at 2.83 and 1 at 2.85 Å) and 1 Ge at 2.90 Å", "Bi2": "3 Pt (1 at 2.71 and 2 at 2.74 Å) and 1 Bi at 2.97 Å", "Bi3": "3 Pt (1 at 2.71 and 2 at 2.72 Å) and 1 Bi at 2.97 Å"}, "shortest_distances_of_other_pairs_Å": {"Pt–Pt": 3.97, "Ge–Ge": 3.97}, "lowest_mixture_of_other_formulas": [{"formula": "PtBi2", "space_group": "Pbca", "share_of_atoms": 0.5, "formation_energy_eV_per_atom": -0.274, "structure_is_from": "the Materials Project"}, {"formula": "PtGeBi", "space_group": "Pbca", "share_of_atoms": 0.5, "formation_energy_eV_per_atom": -0.334, "structure_is_by_analogy": true}], "energy_above_that_mixture_meV_per_atom": 50}, "notes_on_the_results": {"notes": ["No lower state came from starting with parallel spins."]}, "run_times": {"relaxation_and_ground_state": ["The learned potential PET-MAD, first guess at the structure, which DFT may not use (6 atoms): 15 s on 4 vCPUs (AMD EPYC).", "r²SCAN+rVV10 single point, 5 runs (6 atoms): from 8 s (72 k-points, spin-polarised) to 26 s (588 k-points) on 4 vCPUs, summing to 87 s.", "r²SCAN+rVV10 relaxation (6 atoms, 240 k-points, 6 steps): 49 s on 4 vCPUs (Intel Xeon Platinum 8259CL).", "r²SCAN+rVV10 relaxation (6 atoms, 588 k-points, 5 steps): 44 s on 16 vCPUs (Intel Xeon).", "r²SCAN+rVV10 single point with band energies (6 atoms, 294 k-points, bands at 420 k-points): 11 s on 16 vCPUs (AMD EPYC).", "r²SCAN+rVV10 single point with density of states (6 atoms, 144 k-points, 1,152-point k-mesh for the density of states): 41 s on 4 vCPUs (Intel Xeon Platinum 8488C).", "r²SCAN+rVV10+SOC single point with density of states (6 atoms, 144 k-points, 1,152-point k-mesh for the density of states): 57 s on 16 vCPUs (Intel Xeon).", "Together these used 43 vCPU-minutes."]}}